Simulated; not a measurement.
{"material": "amorphous SiO₂/largely crystalline HfO₂ with an oxide layer of 75% Ag and 25% C", "family": "dipole layers between amorphous silica and largely crystalline hafnia", "design": {"dopant": "C", "codopant": "Ag", "share": 75}, "added_cations_1e14_per_cm2": {"Ag": 5.44, "C": 1.81}, "method": "Learned potentials made this structure. NEP89 quenched the two films, and PET-MAD relaxed them, and then, with every mass set to 25 u, melted the middle of the stack at 5000 K, held it at 3200 K for 4.5 ps, cooled it to 1400 K in 9 ps and then to 100 K, and relaxed it. r²SCAN at 500 eV (PAW, Γ point, dipole correction) then relaxed it for up to 12 steps, towards 0.12 eV/Å. Atoms tagged 0 stayed where the potentials put them, and those tagged 2 moved as one body. The undoped stacks' and crystalline oxides' values were calculated beforehand in the DFT code, with the same PAW files. A threshold shift is the vacuum step of a blank, which is the same stack with a layer of HfO₂, less this stack's. In trials with C alone, no chain of bonds joined the silica to the hafnia in 12 of 16 cells. The shift of such a cell is that of two separate faces with the oxide between them, and not of a bonded gate stack. About half of the carbon was free CO₂.", "check_against_measurements": "This method missed its check: for six elements, differences between mean shifts were 0.32 V off, where 0.25 was allowed and predicting no change gives 0.44. That supports a large change's direction, and not its size. The other quantities are unchecked. No measured shift was compared for Ag. No measured shift was compared for C.", "limits": "There is no silicon channel, gate metal or fixed charge, and the layer was put at the interface by hand. The potentials have no explicit long-range electrostatics. PET-MAD's energies favour large dipoles more than r²SCAN's do, so it probably exaggerates differences between layers. The slab's free faces can set its gap. The melt's height is fixed by an assumed volume for each oxide, which the added thickness mostly repeats.", "note": "This is one small glass. Its step scatters from glass to glass by 0.6 to 1.2 V, depending on the layer, so only the mean of many is a prediction. A state's shares are as the DFT code divides it among the atoms, and another division would give other shares.", "zero_of_the_shifts": "The blank only adds HfO₂ to HfO₂, which should shift nothing, yet its vacuum step lies 0.26 ± 0.05 V from that of the stack with no layer, for an unknown cause. So the zero of these shifts is unsure by about that much, and those from the blank were mostly more negative than the measured ones.", "threshold_shift_of_all_cells_V": {"mean": -0.906, "standard_error": 0.093, "cells": 125, "mean_from_the_stack_with_no_layer": -0.631}, "r2SCAN": {"vacuum_step_hafnia_less_silica_eV": -1.011, "slab_gap_eV": 1.541, "highest_filled_state_shares": {"O": 0.29, "Si": 0.01, "Hf": 0.01, "C": 0.0, "Ag": 0.68}, "lowest_empty_state_shares": {"O": 0.33, "Si": 0.02, "Hf": 0.02, "C": 0.01, "Ag": 0.62}, "threshold_shift_V": -0.266, "largest_force_left_eV_per_angstrom": 0.864, "dopants": {"Ag": {"effective_coordination_number": 2.51, "oxygen_bond_angstrom": 2.209, "share_of_its_oxygens_on_Si": 0.6, "share_of_its_oxygens_on_Hf": 0.4}, "C": {"effective_coordination_number": 1.98, "oxygen_bond_angstrom": 1.162, "share_of_its_oxygens_on_Si": 0.25, "share_of_its_oxygens_on_Hf": 0.0}}, "Si_O_Si_bridges": 41, "oxygens_on_one_Si": 14, "O_O_bonds": 0}, "structure_from_the_learned_potentials": {"cell_angstrom": [10.5, 10.5, 29.0], "elements": "O O O O O O Si O Si Si Si O O O O O Si Si Si O O O O O O Si Si Si O O O Si O O O O Si O O O O Si O O O O Si Si O O Si Si O O Si O O O O O Si Si Si Si O O O Si O O O Si O O Hf O O Hf Hf Hf O O O Hf O O O O Hf O O O Hf O O Hf O O O O Hf O Hf O O Hf O O O O O O Hf Hf Hf O Hf Hf O O O Hf Hf O Hf O O O Hf O Hf O O O O O O O O Hf Hf O O Hf O O O C O Ag Ag O Ag O Ag O Ag C Ag", "tags": "010001100100101110101101100111011110100001101111011100001100000110101010222211121121122122122121222111221222211122111111122211121211212121222211111111111111111", "positions_angstrom": [[2.609, 7.785, 8.295], [9.464, 4.458, 14.578], [5.663, 5.964, 8.512], [4.306, 8.141, 6.346], [8.296, 1.01, 6.183], [6.541, 6.748, 12.359], [1.488, 2.362, 16.227], [8.242, 5.737, 7.507], [5.286, 4.387, 8.446], [0.51, 4.911, 14.548], [10.488, 8.053, 6.46], [6.395, 3.799, 7.436], [5.19, 3.788, 9.969], [2.153, 3.563, 5.726], [8.086, 4.785, 11.56], [9.778, 0.332, 10.849], [4.499, 2.554, 10.848], [8.825, 5.439, 6.02], [1.269, 8.054, 9.193], [3.838, 4.085, 7.784], [4.326, 1.356, 9.739], [3.201, 5.876, 11.856], [0.274, 1.742, 6.016], [9.596, 2.643, 12.173], [7.923, 0.645, 12.616], [6.728, 1.001, 6.513], [0.624, 3.317, 6.261], [9.53, 0.991, 12.337], [7.716, 6.843, 9.84], [0.075, 0.48, 13.401], [6.477, 1.127, 8.141], [5.506, 0.396, 9.202], [0.868, 5.395, 12.943], [6.408, 10.468, 10.501], [7.611, 2.311, 10.576], [6.797, 8.0, 7.531], [0.624, 3.469, 9.403], [1.538, 8.068, 5.943], [9.853, 0.628, 8.211], [2.889, 5.972, 6.271], [6.051, 10.086, 6.09], [1.68, 5.712, 11.441], [1.052, 1.911, 9.701], [4.785, 4.361, 5.367], [3.182, 2.847, 11.672], [1.419, 4.524, 10.343], [6.882, 1.173, 11.485], [0.246, 0.484, 9.562], [9.567, 6.902, 5.723], [9.564, 3.742, 9.737], [7.108, 1.24, 19.125], [7.611, 6.292, 11.329], [9.976, 4.324, 5.691], [4.895, 9.647, 8.411], [7.15, 6.618, 8.324], [6.222, 2.207, 5.53], [2.035, 5.073, 18.158], [1.17, 7.1, 10.564], [7.487, 4.775, 5.258], [0.604, 3.731, 7.815], [3.409, 4.463, 6.25], [5.507, 8.925, 7.093], [6.265, 3.812, 5.816], [8.716, 3.379, 11.028], [1.198, 9.65, 9.579], [0.049, 7.833, 8.112], [0.369, 1.195, 16.184], [2.859, 7.511, 6.711], [0.686, 6.034, 15.717], [9.984, 9.557, 6.112], [5.759, 1.772, 18.349], [9.77, 0.587, 6.604], [8.891, 3.724, 21.728], [1.898, 8.976, 21.735], [7.142, 10.389, 22.214], [3.642, 1.33, 23.743], [0.107, 2.248, 19.87], [5.44, 8.769, 19.498], [3.772, 0.784, 18.197], [5.393, 2.476, 23.316], [2.273, 7.605, 17.813], [9.529, 9.59, 17.819], [3.647, 9.021, 23.694], [7.981, 4.303, 15.873], [5.0, 9.816, 17.87], [1.894, 6.254, 21.926], [7.144, 6.58, 23.738], [0.038, 4.809, 19.978], [7.143, 5.139, 22.212], [1.894, 3.726, 21.731], [1.096, 2.795, 17.755], [5.396, 3.722, 21.73], [3.643, 10.388, 22.217], [7.173, 4.942, 20.043], [8.893, 8.973, 21.732], [1.725, 3.602, 19.58], [0.145, 6.58, 23.74], [5.392, 1.002, 21.928], [7.144, 1.331, 23.738], [9.128, 7.244, 11.912], [0.634, 6.44, 17.753], [0.236, 8.194, 13.275], [8.892, 2.477, 23.313], [3.645, 3.771, 23.688], [0.48, 7.538, 19.607], [1.896, 7.725, 23.318], [1.894, 1.003, 21.927], [0.143, 1.331, 23.741], [3.645, 6.578, 23.739], [6.545, 3.366, 14.938], [1.422, 3.56, 15.046], [3.659, 4.877, 20.13], [0.143, 10.39, 22.216], [3.644, 5.139, 22.212], [8.936, 3.456, 19.661], [5.306, 4.752, 18.12], [5.314, 3.494, 19.638], [3.763, 6.202, 18.546], [3.498, 2.456, 19.389], [9.13, 6.847, 18.094], [7.021, 10.312, 19.891], [5.394, 7.726, 23.314], [1.894, 2.476, 23.316], [0.143, 9.022, 23.691], [7.167, 6.117, 18.3], [8.535, 1.556, 18.413], [3.034, 1.791, 16.37], [8.893, 1.0, 21.926], [2.022, 8.88, 19.58], [5.392, 8.974, 21.729], [0.028, 0.814, 18.305], [7.286, 7.77, 19.621], [5.394, 6.251, 21.924], [0.155, 10.056, 20.076], [7.141, 9.022, 23.688], [7.22, 6.001, 16.218], [7.144, 3.773, 23.69], [3.704, 7.641, 19.946], [0.14, 3.773, 23.687], [0.143, 5.141, 22.213], [8.894, 7.726, 23.317], [8.894, 6.252, 21.926], [7.129, 2.44, 20.231], [9.2, 8.508, 19.458], [5.569, 1.976, 11.993], [7.977, 8.452, 14.518], [5.433, 7.241, 18.081], [9.954, 7.699, 12.608], [1.922, 10.427, 18.201], [4.734, 2.73, 15.607], [1.822, 1.558, 12.678], [3.717, 10.217, 20.068], [3.497, 4.119, 13.503], [5.657, 8.408, 14.58], [6.15, 4.959, 13.594], [8.398, 4.2, 17.83], [4.307, 7.135, 13.11], [6.82, 8.408, 14.551], [9.985, 9.797, 15.394]]}, "structure_after_r2SCAN": {"cell_angstrom": [10.5, 10.5, 29.0], "elements": "O O O O O O Si O Si Si Si O O O O O Si Si Si O O O O O O Si Si Si O O O Si O O O O Si O O O O Si O O O O Si Si O O Si Si O O Si O O O O O Si Si Si Si O O O Si O O O Si O O Hf O O Hf Hf Hf O O O Hf O O O O Hf O O O Hf O O Hf O O O O Hf O Hf O O Hf O O O O O O Hf Hf Hf O Hf Hf O O O Hf Hf O Hf O O O Hf O Hf O O O O O O O O Hf Hf O O Hf O O O C O Ag Ag O Ag O Ag O Ag C Ag", "tags": "010001100100101110101101100111011110100001101111011100001100000110101010222211121121122122122121222111221222211122111111122211121211212121222211111111111111111", "positions_angstrom": [[2.609, 7.785, 8.295], [10.402, 4.724, 14.13], [5.663, 5.964, 8.512], [4.306, 8.141, 6.346], [8.296, 1.01, 6.183], [6.735, 7.134, 12.354], [2.574, 2.926, 15.507], [8.242, 5.737, 7.507], [5.286, 4.387, 8.446], [1.345, 5.426, 14.21], [10.488, 8.053, 6.46], [6.395, 3.799, 7.436], [5.229, 3.746, 9.937], [2.153, 3.563, 5.726], [8.097, 4.909, 11.655], [9.771, 0.405, 10.773], [4.491, 2.553, 10.814], [8.825, 5.439, 6.02], [1.286, 8.194, 9.126], [3.838, 4.085, 7.784], [4.3, 1.329, 9.738], [3.672, 6.124, 11.091], [0.274, 1.742, 6.016], [9.653, 2.71, 12.171], [7.959, 0.74, 12.57], [6.728, 1.001, 6.513], [0.624, 3.317, 6.261], [9.548, 1.065, 12.251], [7.728, 6.86, 9.823], [0.157, 0.464, 13.2], [6.477, 1.127, 8.141], [5.505, 0.398, 9.199], [1.586, 5.906, 12.674], [6.465, 10.537, 10.468], [7.644, 2.457, 10.598], [6.797, 8.0, 7.531], [0.672, 3.596, 9.413], [1.538, 8.068, 5.943], [9.853, 0.628, 8.211], [2.889, 5.972, 6.271], [6.051, 10.086, 6.09], [2.069, 5.974, 11.087], [1.05, 2.023, 9.72], [4.785, 4.361, 5.367], [3.218, 2.994, 11.64], [1.571, 4.705, 10.16], [6.924, 1.26, 11.439], [0.275, 0.591, 9.532], [9.567, 6.902, 5.723], [9.644, 3.932, 9.838], [8.08, 2.139, 18.311], [7.691, 6.429, 11.355], [9.976, 4.324, 5.691], [4.895, 9.647, 8.411], [7.15, 6.618, 8.324], [6.222, 2.207, 5.53], [3.086, 5.74, 17.353], [1.284, 7.307, 10.48], [7.487, 4.775, 5.258], [0.604, 3.731, 7.815], [3.409, 4.463, 6.25], [5.507, 8.925, 7.093], [6.265, 3.812, 5.816], [8.751, 3.519, 11.095], [1.259, 9.79, 9.47], [0.049, 7.833, 8.112], [1.191, 2.09, 15.513], [2.859, 7.511, 6.711], [1.37, 6.542, 15.36], [9.984, 9.557, 6.112], [6.727, 2.67, 17.568], [9.77, 0.587, 6.604], [9.879, 4.694, 20.939], [2.886, 9.945, 20.946], [8.129, 11.359, 21.424], [4.629, 2.299, 22.953], [1.084, 3.203, 19.021], [6.35, 9.673, 18.69], [4.642, 1.656, 17.455], [6.381, 3.446, 22.527], [3.053, 8.263, 17.22], [10.294, 10.547, 17.232], [4.635, 9.99, 22.904], [8.898, 4.779, 15.33], [5.909, 10.735, 17.069], [2.882, 7.223, 21.136], [8.132, 7.55, 22.948], [1.078, 5.774, 19.063], [8.131, 6.108, 21.423], [2.882, 4.695, 20.942], [2.666, 3.207, 17.13], [6.384, 4.692, 20.94], [4.63, 11.358, 21.428], [8.123, 5.85, 19.251], [9.881, 9.943, 20.942], [2.849, 4.407, 18.81], [1.133, 7.549, 22.95], [6.38, 1.971, 21.138], [8.132, 2.3, 22.949], [9.302, 7.298, 11.773], [1.406, 7.033, 17.378], [0.1, 8.225, 13.452], [9.88, 3.446, 22.524], [4.632, 4.741, 22.898], [1.301, 8.432, 19.019], [2.883, 8.694, 22.528], [2.882, 1.973, 21.138], [1.131, 2.301, 22.951], [4.633, 7.548, 22.949], [7.539, 3.726, 14.472], [2.49, 4.264, 14.553], [4.665, 5.782, 19.348], [1.131, 11.36, 21.427], [4.632, 6.108, 21.422], [9.899, 4.332, 18.91], [6.272, 5.601, 17.307], [6.334, 4.391, 18.87], [4.687, 7.056, 17.747], [4.587, 3.285, 18.79], [9.986, 7.818, 17.387], [8.019, 11.216, 19.093], [6.382, 8.695, 22.524], [2.881, 3.446, 22.526], [1.13, 9.991, 22.902], [8.093, 7.012, 17.51], [9.491, 2.534, 17.58], [3.997, 2.127, 15.335], [9.881, 1.97, 21.136], [2.936, 9.66, 18.828], [6.38, 9.943, 20.939], [1.016, 1.653, 17.6], [8.137, 8.64, 18.894], [6.382, 7.22, 21.134], [1.12, 10.986, 19.333], [8.129, 9.992, 22.899], [8.184, 6.576, 15.436], [8.131, 4.743, 22.9], [4.678, 8.51, 19.156], [1.128, 4.742, 22.897], [1.131, 6.11, 21.424], [9.882, 8.695, 22.527], [9.882, 7.222, 21.136], [8.121, 3.317, 19.458], [10.044, 9.403, 18.804], [5.561, 1.967, 11.956], [7.409, 9.407, 14.716], [6.341, 8.116, 17.23], [9.952, 7.738, 12.658], [2.848, 11.112, 17.42], [5.72, 3.029, 14.687], [1.886, 1.714, 12.688], [4.653, 11.09, 19.279], [4.242, 4.662, 12.886], [5.139, 8.987, 14.336], [6.346, 5.805, 14.166], [9.534, 5.198, 17.168], [4.458, 7.484, 12.561], [6.285, 9.19, 14.544], [10.251, 10.419, 15.207]]}, "run_times": ["melt and quench of 2 cells with the learned potential PET-MAD, 64 runs (159 atoms): 2,135 to 7,452 s each on 4 vCPUs (AMD EPYC, Intel Xeon).", "r²SCAN relaxation, 126 runs (159 atoms): 114 to 886 s each on 16 vCPUs (AMD EPYC, Intel Xeon).", "HSE06 single point, 4 runs (159 atoms): 567 to 666 s each on 16 vCPUs (AMD EPYC, Intel Xeon)."]}